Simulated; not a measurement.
{"formula": "La2Pt4CuAs3", "space_group": "P-4m2", "property": "orbital make-up of the electronic states", "method": {"name": "r²SCAN, with Löwdin's projections of the states", "program": "our DFT code", "known_error": "In our tests on 61 crystals, our DFT code and VASP agreed within 0.05 eV on a centre and 1 point on a share nine times in ten, but another choice of orbitals often changes a share by 10 to 60% of itself, and typically moves a centre by 0.1 eV, or by 0.3 for an early metal's d and 0.7 for a metal's p."}, "notes": ["Our DFT code projects the states on free atoms' orbitals, made orthogonal by Löwdin's method, and our own script averages over energy, so counts and shares are approximate.", "A shell's centre is the mean energy of the middle 80% of its filled states, over all its element's atoms, and its marks are the means around their 10% and 90% points. Its count includes its share of the bonds, so a formally empty shell has one too.", "Energies are from the Fermi level, and states are counted down to −12 eV, or −17 for La 5d, As 4s and As 4p. A shell may have gaps between its marks, so its centre is a mean and needn't be a level. Weight in a distant band can pull a mark far out, and the centre too.", "Densities of states are of both spins, and are converged to about 5%, except beside narrow peaks and in dips. Those at the Fermi level are averaged over about 0.1 eV, so beside a steep edge they take in its tail.", "The rest of the states lies in shells that aren't named, such as most elements' outer s, or in no orbital, as between the atoms. Most metals' empty p shells aren't projected on, so their neighbours' counts and shares take in part of that weight.", "The d shell of La is wide enough to take in part of the neighbours' states, so its weight in the filled states and at the Fermi level can be too high.", "The f shell of La is empty in the free atom, so its count is mixed in from other states, and its weight in the filled states and at the Fermi level depends much on the projection.", "These states are calculated without spin–orbit coupling, which would split Pt 5d."], "values": {"filled_shells": {"La 5d": {"electrons_per_atom": 2.2, "centre_eV": -2.97, "lower_mark_eV": null, "upper_mark_eV": -0.4}, "La 4f": {"electrons_per_atom": 0.2, "centre_eV": -2.18, "lower_mark_eV": -5.2, "upper_mark_eV": -0.2}, "Pt 5d": {"electrons_per_atom": 8.9, "centre_eV": -3.71, "lower_mark_eV": -5.7, "upper_mark_eV": -1.4}, "Cu 3d": {"electrons_per_atom": 9.7, "centre_eV": -2.75, "lower_mark_eV": -4.4, "upper_mark_eV": -1.6}, "As 4s": {"electrons_per_atom": 1.6, "centre_eV": -12.1, "lower_mark_eV": -12.8, "upper_mark_eV": -5.8}, "As 4p": {"electrons_per_atom": 3.5, "centre_eV": -4.57, "lower_mark_eV": -6.8, "upper_mark_eV": -0.9}}, "states_at_the_fermi_level_per_eV_per_atom": 0.43, "mean_states_per_eV_per_atom_in_ranges_from_the_fermi_level": {"−1.5 to 0 eV": 0.56, "−0.3 to 0 eV": 0.54, "0 to 0.3 eV": 0.36, "0 to 1.5 eV": 0.38}, "shares_at_the_fermi_level_percent": {"Pt 5d": 30, "La 5d": 23, "As 4p": 23, "La 4f": 4, "As 4s": 3, "Cu 3d": 3, "the rest": 13}, "states_at_the_fermi_level_per_eV_per_atom_of_its_element": {"La 5d": 0.51, "La 4f": 0.095, "Pt 5d": 0.33, "Cu 3d": 0.12, "As 4s": 0.049, "As 4p": 0.33}}, "structure": {"cell": {"a": 4.428, "c": 9.841}, "sites": [["La", "2g", 0, 0.5, 0.2501], ["Pt", "1a", 0, 0, 0], ["Pt", "1b", 0.5, 0.5, 0], ["Pt", "2g", 0, 0.5, 0.6174], ["Cu", "1c", 0.5, 0.5, 0.5], ["As", "1d", 0, 0, 0.5], ["As", "2g", 0, 0.5, 0.868]], "relaxed_in": "r²SCAN", "starting_structure": "a calculated one from the Alexandria database"}, "ground_state": {"method": "r²SCAN", "program": "our DFT code", "energy_above_hull_meV_per_atom": 76, "magnetic_order": "none"}, "notes_on_the_results": {"notes": ["Part of La 5d lies far down, among the s bands, which pull its lower mark down to −8.4 eV, so that isn't given as a value.", "Within 1.5 eV of the Fermi level the density of states, per eV and atom and averaged over about 0.1 eV, is highest (0.74) at the lower end of that range. Within 1.5 eV of the Fermi level it is lowest (0.31) at +0.50 eV."]}, "run_times": {"this_property": ["Our DFT code, r²SCAN single point with density of states (10 atoms, 256 k-points, 1,575-point k-mesh for the density of states): 28 s on 16 vCPUs (AMD EPYC)."]}}